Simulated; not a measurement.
{"title": "First ligand exchange, on β-Si₃N₄(0001) with 6.0 NH₂ and 6.0 NH per nm²: Ti(OiPr)₄ binds at N–H and loses OiPr as iPrOH", "sort": "first ligand exchange", "process": "Steps of this sort occur in a precursor's half-cycle of atomic layer deposition. These molecules and this surface are one of many combinations that were calculated for comparison, and need not be a working process.", "equation": "N–H* + Ti(OiPr)₄ → N–Ti(OiPr)₃* + iPrOH", "notation": "A star marks what is bound to the surface. OiPr is isopropoxo.", "surface": "β-Si₃N₄(0001) with 6.0 NH₂ and 6.0 NH per nm²", "molecules": ["Ti(OiPr)₄, tetraisopropoxotitanium (TTIP)", "iPrOH, isopropanol"], "series": [{"series": "on several surfaces: Ti(OiPr)₄ binds at X–H and loses OiPr as iPrOH", "what_changes": "the surface", "here": "β-Si₃N₄(0001) with 6.0 NH₂ and 6.0 NH per nm²"}, {"series": "on β-Si₃N₄(0001) with 6.0 NH₂ and 6.0 NH per nm²: TiL₄ binds at N–H and loses L as HL", "what_changes": "the ligand L", "here": "OiPr"}, {"series": "on β-Si₃N₄(0001) with 6.0 NH₂ and 6.0 NH per nm²: Ti(OiPr)₄ loses one OiPr after another, the first as it arrives from the gas", "what_changes": "the number of ligands already lost", "here": 0}], "method": {"slab": "The slab was cut from the bulk crystal, with five atomic planes. Its lowest layers are held at the bulk's places, and their cut bonds are capped with H. Its top was annealed with the learned potential PET-MAD-S 1.6, and r²SCAN+rVV10 then chose among several forms. The cell has r²SCAN+rVV10's own lattice constants. The crystal's own narrow channels run straight through the slab, to its held back. For this record DFT relaxed all but the 60 held atoms of the slab's 159 (Si₄₅N₆₉H₄₅), in a periodic cell of 13.16 by 13.16 Å at 120° (1.50 nm²) that is 30 Å high.", "dft": "Plane-wave PAW DFT in our DFT code, with a cutoff of 540 eV (around which the plane waves fade out), the Γ point alone, Gaussian smearing of 0.01 eV and a dipole correction. Each gas is one molecule in a box, at the same cutoff. Structures were converged on r²SCAN+rVV10's own forces, to 0.03 eV/Å unless a doubt says otherwise, by our optimiser, in which a learned potential only chooses the next point. Each energy is then a single point with a search for lower electronic states, magnetic ones included. The values in HSE06-D3(BJ), rev-vdW-DF2, RPBE and ωB97M-V are such single points on r²SCAN+rVV10's structures, and not those methods' own minima or saddles. RPBE has no dispersion term, so can put a state that dispersion binds, as it does a large adsorbed molecule, far too high. The values on a finer k-mesh are single points on the same structures. VASP 6.6.1 repeated r²SCAN+rVV10's single points, with its own PAW datasets and a cutoff of 600 eV.", "search": "Paths were searched with the potential PET-MAD (PET-MAD-S 1.6, learned from r²SCAN without spin), with D3(BJ) added. From 18 choices of reacting atoms it relaxed 343 poses with the bonds half made, tried to climb from 36 of them to saddles, and drove the bonds from 20 other starts, and found 39 paths, repeats included. The choices were of these sorts: at an NH₂ bonded to one Si, with that group's own hydrogen; at an NH bonded to two Si, with that group's own hydrogen; at an NH₂ bonded to one Si, with the proton of a neighbour, an NH bonded to two Si; at an NH bonded to two Si, with the proton of a neighbour, an NH₂ bonded to one Si; at an NH bonded to two Si, with that group's own hydrogen, from a start that also touches an NH₂ bonded to one Si; at an NH₂ bonded to one Si, with that group's own hydrogen, from a start that also touches an NH bonded to two Si; at an NH₂ bonded to one Si, with that group's own hydrogen, from a start that also touches an NH₂ bonded to one Si. A second learned potential made 192 further searches for saddles and relaxed 200 poses of the adsorbed gas. 9 of the lowest paths were then tried in DFT. The record gives one that runs downhill from the gas if there is one, and otherwise the lowest, preferring those without side reactions. Each saddle has a negative curvature in DFT, and was followed down on both sides. A lower path, or another reaction altogether, may exist. Any barrier between the gas and the path's start wasn't searched for in DFT.", "zero_point_terms": "They are harmonic, from the vibrations of 15 atoms at and around the reacting bonds, with all the others held. Each is for r²SCAN+rVV10's own states, and needn't suit a method whose value is between others. None is given for a value whose free molecule isn't wholly among those atoms.", "warnings": "The optimiser's points go through the program's interface for dynamics, which can warn of a trajectory's energy whenever the search jumps to an unrelated structure. A real change of electronic state at a given structure shows against its single point, and is then listed as a doubt."}, "known_errors": ["This sort of step missed our check against measurements. Against 4 measured apparent activation energies, of silanes with silica's OH and of water with Al–CH₃, with zero-point terms added, r²SCAN+rVV10 was off by 0.27 eV on average (31% of their mean size), and too low in 2. On the same structures the error was 0.26 eV (30%) in HSE06-D3(BJ), 0.28 eV (33%) in rev-vdW-DF2, 0.48 eV (56%) in RPBE. Of 5 differences over 0.3 eV between those cases, r²SCAN+rVV10 had the right sign in 3, and was off by 0.45 eV (55%) on average. One reference was measured in supercritical CO₂, and one is our slope through two measured rates. No barrier of a metal precursor, or on a nitride, was checked. As a rough test of energies, one molecule's ligand exchanges in r²SCAN+rVV10 released this share of a whole cycle's measured heat, which includes the film's condensation: 72% for Al₂O₃.", "In 97 random steps of this kind, searched with one potential, a second search with twice the tries found a path more than 0.1 eV lower, or one with no barrier, in 16, where barriers averaged 0.9 eV. Three slower ones hadn't ended, and neither search can find a mechanism that wasn't among its routes.", "On our structures, mostly of non-metals, VASP's single points repeated 133 of r²SCAN+rVV10's barriers to 0.008 eV on average (1% of their mean size), and 159 reaction energies to 0.012 eV (1%). A finer k-mesh moved such values by under 0.01 eV on average (under 1%), and by 0.17 eV at most.", "Energies are electronic ones, extrapolated to no smearing, with no zero-point, thermal or entropy terms and no spin–orbit coupling. They hold for this slab and coverage, and the slab's size wasn't varied for this case."], "reacting_bonds": {"site_and_mechanism": "at an NH₂ bonded to one Si, with that group's own hydrogen, from a start that also touches an NH₂ bonded to one Si (as the search began, since a pair that it drew together doesn't meet on the path)", "bonds_to_form": ["H147–O175", "Ti160–N143"], "bonds_to_break": ["N143–H147"], "pairs_that_the_search_drew_together": ["Ti160–N134"], "bonds_free_to_break_or_stay": ["Ti160–O175"]}, "outcome": "One saddle was found on the path. The path's largest rise is from the adsorbed complex to the products apart.", "values": [{"quantity": "barrier", "definition": "The energy of the saddle less that of the adsorbed complex. The path itself starts 0.13 eV above the latter, and no barrier between those two was calculated.", "eV": {"r²SCAN+rVV10": 0.77, "HSE06-D3(BJ)": 0.78, "rev-vdW-DF2": 0.75, "RPBE": 1.1, "ωB97M-V": 0.86, "r²SCAN+rVV10 on a finer k-mesh": 0.78, "r²SCAN+rVV10 in VASP": 0.76}, "agreement": "The slab's 4 methods with dispersion span 0.11 eV, or 14% of r²SCAN+rVV10's value.", "zero_point_term_to_add_eV": {"r²SCAN+rVV10": -0.13}}, {"quantity": "saddle's energy from the gas", "definition": "The energy of the saddle less that of the reactants apart. It's negative where the saddle lies below the gas's level.", "eV": {"r²SCAN+rVV10": -0.3, "HSE06-D3(BJ)": -0.29, "rev-vdW-DF2": -0.07, "RPBE": 2.04, "ωB97M-V": -0.29, "r²SCAN+rVV10 on a finer k-mesh": -0.3, "r²SCAN+rVV10 in VASP": -0.34}, "agreement": "The slab's 4 methods with dispersion agree on the sign, and span 0.23 eV, or 77% of r²SCAN+rVV10's value. RPBE, without dispersion, has the opposite sign to r²SCAN+rVV10."}, {"quantity": "reverse barrier", "definition": "The energy of the saddle less that of the path's end.", "eV": {"r²SCAN+rVV10": 0.24, "HSE06-D3(BJ)": 0.27, "rev-vdW-DF2": 0.23, "RPBE": 0.39, "ωB97M-V": 0.36, "r²SCAN+rVV10 on a finer k-mesh": 0.24, "r²SCAN+rVV10 in VASP": 0.23}, "agreement": "The slab's 4 methods with dispersion span 0.13 eV, or 54% of r²SCAN+rVV10's value.", "zero_point_term_to_add_eV": {"r²SCAN+rVV10": -0.11}}, {"quantity": "largest rise", "definition": "Each method's own largest rise from one state to a later one, between the reactants and the products, among the states that it calculated. In r²SCAN+rVV10 it's from the adsorbed complex to the products apart.", "eV": {"r²SCAN+rVV10": 1.12, "HSE06-D3(BJ)": 0.92, "rev-vdW-DF2": 0.94, "RPBE": 2.04, "ωB97M-V": 1.1, "r²SCAN+rVV10 on a finer k-mesh": 1.12, "r²SCAN+rVV10 in VASP": 1.12}, "agreement": "The slab's 4 methods with dispersion span 0.20 eV, or 18% of r²SCAN+rVV10's value."}, {"quantity": "adsorption energy", "definition": "The energy of the adsorbed complex less that of the reactants apart. It's negative where the gas binds, before it reacts. Only places near the reacting sites were searched.", "eV": {"r²SCAN+rVV10": -1.07, "HSE06-D3(BJ)": -1.08, "rev-vdW-DF2": -0.82, "RPBE": 0.95, "ωB97M-V": -1.15, "r²SCAN+rVV10 on a finer k-mesh": -1.07, "r²SCAN+rVV10 in VASP": -1.11}, "agreement": "The slab's 4 methods with dispersion agree on the sign, and span 0.33 eV, or 31% of r²SCAN+rVV10's value. RPBE, without dispersion, has the opposite sign to r²SCAN+rVV10."}, {"quantity": "reaction energy", "definition": "The energy of the products apart less that of the reactants apart. It's negative where the step releases energy. The surface after was relaxed from this path's end, and may not be in its lowest form.", "eV": {"r²SCAN+rVV10": 0.05, "HSE06-D3(BJ)": -0.16, "rev-vdW-DF2": 0.12, "RPBE": 0.88, "ωB97M-V": -0.05, "r²SCAN+rVV10 on a finer k-mesh": 0.04, "r²SCAN+rVV10 in VASP": 0.02}, "agreement": "The slab's 4 methods with dispersion disagree on the sign, and span 0.28 eV. RPBE, without dispersion, has the same sign as r²SCAN+rVV10."}, {"quantity": "reaction energy to the lowest product found", "definition": "The same equation's energy, to the lowest product of a separate search over sites and conformers, which a learned potential proposed and DFT relaxed. No path to that product was calculated. This case's series take this value. Its route or site, before it relaxed: at an NH₂ bonded to one Si, with that group's own hydrogen. In it N134 is bonded to H140, Si86 and Ti160; Ti160 is bonded to O186, O197, O164 and N134.", "eV": {"r²SCAN+rVV10": -0.07, "HSE06-D3(BJ)": -0.28, "rev-vdW-DF2": 0.01, "RPBE": 0.89, "ωB97M-V": -0.16, "r²SCAN+rVV10 on a finer k-mesh": -0.07, "r²SCAN+rVV10 in VASP": -0.1}, "agreement": "The slab's 4 methods with dispersion lie on both sides of zero, and span 0.29 eV. RPBE, without dispersion, has the opposite sign to r²SCAN+rVV10."}, {"quantity": "reaction energy before anything leaves", "definition": "The energy of the path's end less that of the reactants apart.", "eV": {"r²SCAN+rVV10": -0.53, "HSE06-D3(BJ)": -0.57, "rev-vdW-DF2": -0.29, "RPBE": 1.65, "ωB97M-V": -0.65, "r²SCAN+rVV10 on a finer k-mesh": -0.53, "r²SCAN+rVV10 in VASP": -0.58}, "agreement": "The slab's 4 methods with dispersion agree on the sign, and span 0.36 eV, or 68% of r²SCAN+rVV10's value. RPBE, without dispersion, has the opposite sign to r²SCAN+rVV10."}, {"quantity": "desorption energy of what leaves", "definition": "The energy of the products apart less that of the path's end. It includes the surface's relaxation afterwards, and no barrier to it was searched for.", "eV": {"r²SCAN+rVV10": 0.58, "HSE06-D3(BJ)": 0.41, "rev-vdW-DF2": 0.41, "RPBE": -0.77, "ωB97M-V": 0.6, "r²SCAN+rVV10 on a finer k-mesh": 0.58, "r²SCAN+rVV10 in VASP": 0.59}, "agreement": "The slab's 4 methods with dispersion agree on the sign, and span 0.19 eV, or 33% of r²SCAN+rVV10's value. RPBE, without dispersion, has the opposite sign to r²SCAN+rVV10."}], "rate_constants": {"about": "log₁₀ of rates in s⁻¹ over one saddle at one site, by harmonic transition-state theory. Each takes its method's energies, and r²SCAN+rVV10's quantum vibrations of the atoms that the zero-point terms cover, with those under 50 cm⁻¹ raised to that. The spread is that of the methods with dispersion. It isn't the whole error, since tunnelling, other paths, anharmonic motion and the other atoms' entropy are left out. None is given where a barrier is too low for the theory, or from a molecule that the method binds by under 3kT. They haven't been checked against measurements, and aren't rates of growth or etching.", "tables": [{"of": "From the adsorbed complex over the saddle. The molecule can desorb instead, so this doesn't rank gases by how readily they react. The products lie above this saddle, so the whole step can be far slower.", "rates": [{"celsius": 100, "log10_per_second": {"r²SCAN+rVV10": 3.8, "HSE06-D3(BJ)": 3.7, "rev-vdW-DF2": 4.1, "RPBE": null, "ωB97M-V": 2.6}, "spread_in_decades": 1.5}, {"celsius": 200, "log10_per_second": {"r²SCAN+rVV10": 5.6, "HSE06-D3(BJ)": 5.5, "rev-vdW-DF2": 5.9, "RPBE": null, "ωB97M-V": 4.7}, "spread_in_decades": 1.2}, {"celsius": 300, "log10_per_second": {"r²SCAN+rVV10": 6.8, "HSE06-D3(BJ)": 6.8, "rev-vdW-DF2": 7.1, "RPBE": null, "ωB97M-V": 6.1}, "spread_in_decades": 1.0}, {"celsius": 400, "log10_per_second": {"r²SCAN+rVV10": 7.7, "HSE06-D3(BJ)": 7.6, "rev-vdW-DF2": 7.9, "RPBE": null, "ωB97M-V": 7.1}, "spread_in_decades": 0.8}]}, {"of": "Backwards from the path's end over the saddle. The molecule can desorb instead, so this doesn't rank gases by how readily they react.", "rates": [{"celsius": 100, "log10_per_second": {"r²SCAN+rVV10": 10.8, "HSE06-D3(BJ)": 10.4, "rev-vdW-DF2": 11.0, "RPBE": null, "ωB97M-V": 9.1}, "spread_in_decades": 1.9}, {"celsius": 200, "log10_per_second": {"r²SCAN+rVV10": 11.2, "HSE06-D3(BJ)": 10.9, "rev-vdW-DF2": 11.3, "RPBE": null, "ωB97M-V": 9.9}, "spread_in_decades": 1.4}, {"celsius": 300, "log10_per_second": {"r²SCAN+rVV10": 11.5, "HSE06-D3(BJ)": 11.2, "rev-vdW-DF2": 11.6, "RPBE": null, "ωB97M-V": 10.4}, "spread_in_decades": 1.2}, {"celsius": 400, "log10_per_second": {"r²SCAN+rVV10": 11.6, "HSE06-D3(BJ)": 11.4, "rev-vdW-DF2": 11.7, "RPBE": null, "ωB97M-V": 10.7}, "spread_in_decades": 1.0}]}]}, "states": {"about": "All of these are r²SCAN+rVV10's, unless a key names another method. An atom's number is its place in the cell, and a bonded neighbour is any atom within about 1.3 times the sum of the covalent radii, which at a saddle can be a mere contact. Energies count from the surface before the step, with any arriving gas far away. An imaginary wavenumber is from DFT's curvature along a direction that the optimiser's model gave, so its size is a lower limit. Stiff vibrations are the harmonic ones above 1300 cm⁻¹, of the atoms around the reacting bonds alone. A slab's gap and edges are those of the whole thin slab at its k-points, surface states and underside included, so they aren't the material's own. Where a molecule has no bound empty level, its LUMO is a state of its box. The dipole is the whole cell's, and is positive where its positive end is on top.", "in_order": [{"state": "the surface before the step", "is": "a minimum", "lengths_Å": {"N143–H147": 1.01}, "stiff_vibrations_per_cm": [1533, 1538, 3522, 3522, 3624, 3625], "bonded_neighbours_Å": {"N134": "H140 1.01, H137 1.01, Si86 1.73", "N143": "H149 1.01, H147 1.01, Si89 1.73", "H147": "N143 1.01"}, "bader_charges_e": {"N134": -1.57, "N143": -1.57, "H147": 0.36}, "gap_eV": {"r²SCAN+rVV10": 3.73, "HSE06-D3(BJ)": 4.21}, "band_edges_from_the_vacuum_eV": {"r²SCAN+rVV10": {"highest_filled": -4.25, "lowest_empty": -0.52}, "HSE06-D3(BJ)": {"highest_filled": -4.84, "lowest_empty": -0.63}}, "dipole_e_Å": 0.76}, {"state": "the arriving gas", "is": "a molecule of TiC₁₂H₂₈O₄", "lengths_Å": {"Ti160–O175": 1.8}, "stiff_vibrations_per_cm": [1306, 1348, 2973], "bonded_neighbours_Å": {"Ti160": "O164 1.80, O175 1.80, O186 1.81, O197 1.81", "O175": "C173 1.41, Ti160 1.80"}, "bader_charges_e": {"Ti160": 2.26, "O175": -1.17}, "homo_lumo_gap_eV": {"r²SCAN+rVV10": 4.69, "HSE06-D3(BJ)": 5.96}}, {"state": "the adsorbed complex", "is": "a minimum off the path, the lowest that was found with the gas whole, which may lie at another site", "energy_eV": -1.07, "lengths_Å": {"Ti160–O175": 1.84, "Ti160–N143": 2.38, "Ti160–H147": 2.69}, "bonded_neighbours_Å": {"N143": "H147 1.02, H149 1.02, Si89 1.77, Ti160 2.38", "H147": "N143 1.02", "Ti160": "O164 1.83, O175 1.84, O197 1.85, O186 1.85, N143 2.38", "O175": "C173 1.41, Ti160 1.84"}, "bader_charges_e": {"N143": -1.54, "H147": 0.36, "Ti160": 2.29, "O175": -1.17, "sum over the atoms from the gas": -0.07}, "gap_eV": {"r²SCAN+rVV10": 2.77, "HSE06-D3(BJ)": 3.9}, "dipole_e_Å": 0.61}, {"state": "the path's start", "is": "a minimum", "energy_eV": -0.95, "lengths_Å": {"H147–O175": 2.35, "Ti160–N143": 2.24, "N143–H147": 1.02, "Ti160–N134": 3.74, "Ti160–O175": 1.9}}, {"state": "the saddle", "is": "a saddle", "energy_eV": -0.3, "lengths_Å": {"H147–O175": 1.18, "Ti160–N143": 2.11, "N143–H147": 1.34, "Ti160–N134": 3.63, "Ti160–O175": 2.19}, "angles_deg": {"N143–H147–O175": 147, "Ti160–O175–H147": 72, "H147–N143–Ti160": 73, "O175–Ti160–N143": 68}, "imaginary_wavenumber_per_cm": 1013, "bonded_neighbours_Å": {"N134": "H140 1.01, H137 1.01, Si86 1.72", "N143": "H149 1.02, H147 1.34, Si89 1.75, Ti160 2.11", "H147": "O175 1.18, N143 1.34, Ti160 2.14", "Ti160": "O197 1.80, O164 1.81, O186 1.82, O175 2.19, N143 2.11, H147 2.14", "O175": "H147 1.18, C173 1.43, Ti160 2.19"}, "bader_charges_e": {"N134": -1.6, "N143": -1.73, "H147": 0.56, "Ti160": 2.26, "O175": -1.21}, "gap_eV": {"r²SCAN+rVV10": 2.43, "HSE06-D3(BJ)": 3.56}, "dipole_e_Å": 0.71}, {"state": "the path's end", "is": "a minimum", "energy_eV": -0.53, "lengths_Å": {"H147–O175": 0.97, "Ti160–N143": 1.97, "N143–H147": 2.26, "Ti160–N134": 3.76, "Ti160–O175": 2.44}, "stiff_vibrations_per_cm": [1340, 1384, 1549, 2987, 3402, 3475, 3600, 3667], "bonded_neighbours_Å": {"N134": "H140 1.01, H137 1.01, Si86 1.72", "N143": "H149 1.02, Si89 1.74, Ti160 1.97", "H147": "O175 0.97", "Ti160": "O197 1.81, O164 1.83, O186 1.83, O175 2.44, N143 1.97", "O175": "H147 0.97, C173 1.45, Ti160 2.44"}, "bader_charges_e": {"N134": -1.59, "N143": -1.74, "H147": 0.58, "Ti160": 2.25, "O175": -1.16}, "gap_eV": {"r²SCAN+rVV10": 2.72, "HSE06-D3(BJ)": 3.8}, "dipole_e_Å": 0.82}, {"state": "the surface after the step", "is": "a minimum", "lengths_Å": {"Ti160–N143": 1.91, "Ti160–N134": 3.9}, "stiff_vibrations_per_cm": [1538, 3379, 3503, 3607], "bonded_neighbours_Å": {"N134": "H140 1.01, H137 1.01, Si86 1.73", "N143": "H149 1.02, Si89 1.73, Ti160 1.91", "Ti160": "O197 1.79, O164 1.80, O186 1.83, N143 1.91"}, "bader_charges_e": {"N134": -1.57, "N143": -1.74, "Ti160": 2.23}, "gap_eV": {"r²SCAN+rVV10": 2.75, "HSE06-D3(BJ)": 3.85}, "band_edges_from_the_vacuum_eV": {"r²SCAN+rVV10": {"highest_filled": -4.07, "lowest_empty": -1.32}, "HSE06-D3(BJ)": {"highest_filled": -4.67, "lowest_empty": -0.82}}, "dipole_e_Å": 0.91}, {"state": "the leaving gas", "is": "a molecule of C₃H₈O", "lengths_Å": {"H147–O175": 0.96}, "stiff_vibrations_per_cm": [1338, 1392, 2951, 3809], "bonded_neighbours_Å": {"H147": "O175 0.96", "O175": "H147 0.96, C173 1.43"}, "bader_charges_e": {"H147": 0.55, "O175": -1.11}, "homo_lumo_gap_eV": {"r²SCAN+rVV10": 6.31, "HSE06-D3(BJ)": 6.9}}]}, "structures": {"about": "Positions in Å of the reacting groups and the atoms that hold them, with the vacuum along +z. The slab is periodic in its plane, so two bonded atoms may be printed a cell apart. The minima and saddles are r²SCAN+rVV10's.", "the path's start": "Si86 1.53 9.80 13.03; Si89 3.88 11.59 13.00; N134 2.07 8.96 14.42; H137 2.00 9.50 15.29; H140 1.75 8.01 14.54; N143 4.47 12.30 14.54; H147 4.24 13.28 14.61; H149 5.49 12.26 14.52; Ti160 3.62 11.65 16.50; C161 7.00 11.94 17.65; C162 5.78 11.77 18.56; C163 5.94 12.51 19.87; O164 4.63 12.25 17.90; H165 6.86 11.39 16.72; H166 7.14 13.00 17.42; H167 7.91 11.57 18.14; H168 5.65 10.70 18.76; H169 6.08 13.58 19.68; H170 5.05 12.39 20.49; H171 6.80 12.14 20.43; C172 2.48 14.48 18.54; C173 2.75 14.59 17.05; C174 4.07 15.30 16.77; O175 2.73 13.33 16.42; H176 1.52 14.00 18.72; H177 3.26 13.90 19.03; H178 2.45 15.48 18.99; H179 1.94 15.19 16.62; H180 4.24 15.39 15.69; H181 4.08 16.31 17.19; H182 4.89 14.73 17.21; C183 1.12 11.00 19.09; C184 0.87 11.20 17.60; C185 -0.33 10.39 17.11; O186 2.01 10.81 16.87; H187 0.27 11.36 19.68; H188 1.26 9.93 19.31; H189 2.01 11.54 19.40; H190 0.68 12.27 17.42; H191 -0.14 9.32 17.25; H192 -0.50 10.59 16.05; H193 -1.23 10.66 17.66; C194 3.38 8.14 17.49; C195 4.58 8.64 16.68; C196 5.86 8.34 17.46; O197 4.49 10.01 16.37; H198 3.52 7.08 17.72; H199 2.45 8.27 16.95; H200 3.31 8.69 18.43; H201 4.61 8.09 15.73; H202 6.12 7.28 17.37; H203 6.70 8.93 17.09; H204 5.73 8.56 18.52", "the saddle": "Si86 1.53 9.80 13.02; Si89 3.90 11.59 13.05; N134 2.06 8.96 14.42; H137 1.93 9.48 15.27; H140 1.74 8.00 14.51; N143 4.36 12.29 14.59; H147 3.63 13.18 15.27; H149 5.35 12.56 14.58; Ti160 3.83 11.40 16.43; C161 7.22 11.72 17.63; C162 5.97 11.61 18.49; C163 6.08 12.41 19.77; O164 4.85 12.09 17.76; H165 7.09 11.14 16.70; H166 7.39 12.76 17.36; H167 8.09 11.34 18.16; H168 5.79 10.55 18.73; H169 6.25 13.46 19.55; H170 5.17 12.32 20.36; H171 6.92 12.05 20.38; C172 2.79 14.40 18.40; C173 3.08 14.60 16.92; C174 4.45 15.21 16.67; O175 2.93 13.38 16.20; H176 1.79 13.98 18.55; H177 3.52 13.74 18.85; H178 2.83 15.37 18.92; H179 2.32 15.29 16.54; H180 4.61 15.37 15.61; H181 4.53 16.19 17.17; H182 5.23 14.56 17.06; C183 1.31 11.02 19.09; C184 1.02 11.23 17.61; C185 -0.19 10.42 17.14; O186 2.14 10.85 16.84; H187 0.48 11.38 19.70; H188 1.46 9.96 19.29; H189 2.21 11.56 19.38; H190 0.82 12.30 17.43; H191 0.00 9.35 17.28; H192 -0.38 10.61 16.09; H193 -1.08 10.70 17.71; C194 3.35 7.92 17.39; C195 4.61 8.37 16.67; C196 5.84 8.02 17.49; O197 4.59 9.76 16.40; H198 3.41 6.85 17.59; H199 2.45 8.12 16.81; H200 3.26 8.45 18.35; H201 4.66 7.86 15.70; H202 6.02 6.94 17.46; H203 6.73 8.53 17.13; H204 5.69 8.30 18.54", "the path's end": "Si86 1.53 9.80 13.02; Si89 3.90 11.60 13.06; N134 2.07 8.98 14.43; H137 1.98 9.56 15.26; H140 1.74 8.04 14.58; N143 4.33 12.36 14.56; H147 3.24 14.08 15.57; H149 5.29 12.70 14.53; Ti160 3.86 11.67 16.35; C161 7.24 12.02 17.58; C162 5.98 11.93 18.42; C163 6.09 12.73 19.71; O164 4.88 12.43 17.67; H165 7.12 11.44 16.66; H166 7.43 13.06 17.31; H167 8.11 11.63 18.12; H168 5.79 10.88 18.66; H169 6.27 13.79 19.49; H170 5.18 12.65 20.30; H171 6.93 12.36 20.31; C172 2.79 14.71 18.70; C173 3.07 15.08 17.27; C174 4.45 15.65 17.05; O175 2.87 13.90 16.45; H176 1.78 14.29 18.80; H177 3.51 13.98 19.05; H178 2.85 15.60 19.33; H179 2.32 15.82 16.94; H180 4.61 15.89 15.99; H181 4.58 16.58 17.62; H182 5.21 14.93 17.37; C183 1.53 11.26 19.00; C184 1.06 11.49 17.57; C185 -0.12 10.60 17.22; O186 2.11 11.24 16.65; H187 0.76 11.58 19.71; H188 1.73 10.20 19.17; H189 2.44 11.82 19.20; H190 0.76 12.54 17.46; H191 0.16 9.54 17.31; H192 -0.46 10.78 16.19; H193 -0.96 10.79 17.89; C194 3.35 8.25 17.54; C195 4.59 8.65 16.76; C196 5.84 8.29 17.56; O197 4.60 10.02 16.44; H198 3.36 7.17 17.72; H199 2.44 8.50 17.00; H200 3.34 8.75 18.51; H201 4.61 8.10 15.81; H202 6.00 7.21 17.56; H203 6.73 8.78 17.15; H204 5.74 8.62 18.60"}, "run_times": ["search for the step's paths with the learned potential PET-MAD and D3(BJ) (204 atoms): 16,089 s on 16 vCPUs (AMD EPYC).", "first guesses at the step's saddles with the learned potential PET-MAD and D3(BJ) (204 atoms): 992 s on 16 vCPUs (Intel Xeon).", "searches for saddles and their ends with a learned potential, and not DFT, 3 runs (204 atoms): 35 to 435 s each on one shared H100.", "relaxations with a learned potential, and not DFT, 2 runs (192 to 204 atoms): 57 to 67 s each on one shared H100.", "checks of the proposed structures with the learned potential PET-MAD and D3(BJ), 2 runs (204 atoms): 110 to 1,554 s each on 8 vCPUs (AMD EPYC, Intel Xeon).", "r²SCAN+rVV10 relaxation in our DFT code, with the learned potential PET-MAD choosing the steps, 10 runs (159 to 204 atoms): 55 to 147 s each on 16 vCPUs (AMD EPYC).", "r²SCAN+rVV10 single point in our DFT code, with a search for lower electronic states, 15 runs (159 to 204 atoms): 110 to 298 s each on 16 vCPUs (AMD EPYC, Intel Xeon).", "r²SCAN+rVV10 relaxation of a molecule in our DFT code, with the learned potential PET-MAD choosing the steps (45 atoms): 53 s on 16 vCPUs (AMD EPYC).", "r²SCAN+rVV10 single point of a molecule in our DFT code, with a search for lower electronic states, 2 runs (45 atoms): 74 to 126 s each on 16 vCPUs (AMD EPYC).", "r²SCAN+rVV10 search for saddles and their ends in our DFT code, with the learned potential PET-MAD choosing the steps (204 atoms): 2,565 s on 16 vCPUs (AMD EPYC).", "search for the lowest product with the learned potential PET-MAD and D3(BJ) (204 atoms): 1,395 s on 16 vCPUs (AMD EPYC).", "r²SCAN+rVV10 relaxation of a molecule in our DFT code, with the learned potential PET-MAD choosing the steps, 2 runs (12 atoms): 40 to 43 s each on 8 vCPUs (Intel Xeon).", "r²SCAN+rVV10 single point of a molecule in our DFT code, with a search for lower electronic states, 3 runs (12 atoms): 37 to 52 s each on 8 vCPUs (AMD EPYC, Intel Xeon).", "rev-vdW-DF2 single point in our DFT code, with a search for lower electronic states, 2 runs (159 to 192 atoms): 43 to 93 s each on 16 vCPUs (AMD EPYC).", "RPBE single point in our DFT code, with a search for lower electronic states, 2 runs (159 to 192 atoms): 31 to 47 s each on 16 vCPUs (AMD EPYC).", "HSE06-D3(BJ) single point in our DFT code, with a search for lower electronic states (192 atoms): 21 s on one H200.", "ωB97M-V single point in our DFT code, with a search for lower electronic states, 2 runs (159 to 192 atoms): 26 to 31 s each on one H200.", "rev-vdW-DF2 single point of a molecule in our DFT code, with a search for lower electronic states (45 atoms): 37 s on 16 vCPUs (AMD EPYC).", "RPBE single point of a molecule in our DFT code, with a search for lower electronic states (45 atoms): 30 s on 16 vCPUs (AMD EPYC).", "HSE06-D3(BJ) single point of a molecule in our DFT code, with a search for lower electronic states (45 atoms): 26 s on one H200.", "ωB97M-V single point of a molecule in our DFT code, with a search for lower electronic states (45 atoms): 27 s on one H200.", "rev-vdW-DF2 single point of a molecule in our DFT code, with a search for lower electronic states (12 atoms): 31 s on 8 vCPUs (AMD EPYC).", "RPBE single point of a molecule in our DFT code, with a search for lower electronic states (12 atoms): 19 s on 8 vCPUs (AMD EPYC).", "HSE06-D3(BJ) single point of a molecule in our DFT code, with a search for lower electronic states (12 atoms): 37 s on 8 vCPUs (AMD EPYC).", "ωB97M-V single point of a molecule in our DFT code, with a search for lower electronic states (12 atoms): 91 s on 8 vCPUs (AMD EPYC).", "HSE06-D3(BJ) single point in our DFT code, with a search for lower electronic states (159 atoms): 17 s on one H100.", "rev-vdW-DF2 single points on 4 structures in our DFT code, with a search for lower electronic states (204 atoms): 334 s on 16 vCPUs (AMD EPYC).", "RPBE single points on 4 structures in our DFT code, with a search for lower electronic states (204 atoms): 219 s on 16 vCPUs (AMD EPYC).", "HSE06-D3(BJ) single points on 4 structures in our DFT code, with a search for lower electronic states (204 atoms): 63 s on one H200.", "ωB97M-V single points on 4 structures in our DFT code, with a search for lower electronic states (204 atoms): 145 s on one H200.", "r²SCAN+rVV10 single points on 4 structures in our DFT code, with a search for lower electronic states (204 atoms): 1,167 s on 16 vCPUs (AMD EPYC).", "r²SCAN+rVV10 force constants by finite differences in our DFT code, 6 runs (45 to 204 atoms): 291 to 1,391 s each on 16 vCPUs (AMD EPYC).", "r²SCAN+rVV10 force constants by finite differences in our DFT code (12 atoms): 131 s on 8 vCPUs (AMD EPYC)."]}